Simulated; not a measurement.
{"series": "The resistance of grain boundaries in TiC (rock salt): symmetric tilt about [001]", "what_changes": "the tilt angle, which is 0° on (100). A member keeps its usual name, which may be another description of the same boundary.", "about": "These values are gathered from the members' own records, and the series may have further members that aren't given here. A pair of members is compared in the methods that have both. The methods disagree on it if two put it in opposite orders, each by more than any stated margin, and it's otherwise too close to tell if one is within that margin. Signs are counted likewise. A percentage is null where the mean size is within the margin. Agreement between methods doesn't show that they're right.", "quantities": [{"quantity": "the specific resistance at 300 K, in fΩ m²", "methods_and_checks": ["Landauer transmission from plane-wave DFT, in r²SCAN, PBEsol and LAK (the meta-GGA of Lebeda, Aschebrock and Kümmel), across one flat, ordered boundary that r²SCAN relaxed from potentials' proposals. The resistance leaves out the perfect crystals' ballistic one. We found no usable measurement of the resistance of a boundary or fault in such a compound. On elemental metals' clean boundaries this method missed its lab check, as in earlier studies, since real polycrystals resisted up to several times as much."], "members": [{"member": "Σ17 (410)[001] symmetric tilt boundary, at 28.1°", "note": "In the transmission's longer slab r²SCAN leaves a force of 0.12 eV/Å on a relaxed atom.", "r²SCAN": 14.6, "PBEsol": 14.0, "LAK": 14.3}, {"member": "Σ5 (310)[001] symmetric tilt boundary, at 36.9°", "note": "In the transmission's longer slab r²SCAN leaves a force of 0.11 eV/Å on a relaxed atom.", "r²SCAN": 25.5, "PBEsol": 23.5, "LAK": 25.2}, {"member": "Σ5 (210)[001] symmetric tilt boundary, at 53.1°", "note": "In the transmission's longer slab r²SCAN leaves a force of 0.13 eV/Å on a relaxed atom.", "r²SCAN": 12.4, "PBEsol": 11.9, "LAK": 12.4}, {"member": "Σ13 (320)[001] symmetric tilt boundary, at 67.4°", "r²SCAN": 6.96, "PBEsol": 6.63, "LAK": 6.84}], "agreement": {"margin": 0.02, "all methods": {"on_each_member's_sign": {"agree": 4, "disagree": 0}, "on_each_pair's_order": {"agree": 6, "disagree": 0}}, "PBEsol against r²SCAN": {"on_each_member's_sign": {"agree": 4, "disagree": 0}, "on_each_pair's_order": {"agree": 6, "disagree": 0}, "mean_difference": -0.857, "mean_absolute_difference_as_percent_of_the_mean_size": 5.8, "mean_absolute_difference_in_changes_between_members_as_percent_of_their_mean_size": 8.8}, "LAK against r²SCAN": {"on_each_member's_sign": {"agree": 4, "disagree": 0}, "on_each_pair's_order": {"agree": 6, "disagree": 0}, "mean_difference": -0.18, "mean_absolute_difference_as_percent_of_the_mean_size": 1.2, "mean_absolute_difference_in_changes_between_members_as_percent_of_their_mean_size": 1.9}}}]}